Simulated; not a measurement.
{"formula": "Y3Ni2Ru", "space_group": "P4/mmm", "property": "relaxed structure and formation energy", "method": {"name": "r²SCAN", "program": "dft", "known_error": "On alloys and other crystals with few anions or none in our tests, it missed measured formation enthalpies by 0.05 eV per atom and volumes by 1.5% on average. Its competing phases and elements may have used any of our builds. Put on one zero, their energies agreed within 0.13 meV per atom in nine of ten, but about one magnetic run in fifty ended in another state."}, "notes": ["A learned potential took the relaxation's first steps, and DFT finished it. No distortion of lower symmetry was looked for, except any that an order of spins or orbitals brings, so the crystal may be unstable against one.", "The hull is built from a list of measured and predicted phases of these elements, in the same method. Most of those were relaxed by a learned potential and then loosely by DFT, which in a few left the potential's cell as it was.", "In our tests the cohesive energies of 22 transition metals missed by 0.4 eV per atom on average, and a compound carries its elements' errors in proportion.", "The states at the Fermi level are averaged over about 0.1 eV.", "A label such as Y1 counts that element's sites, in the structure's order.", "The formation energy is relative to hcp Y (ferromagnetic in r²SCAN, unlike the real metal; the moments lower that metal by about 40 meV per Y atom), ferromagnetic fcc Ni and hcp Ru.", "Our list of phases has no other structure of this formula, so none was compared."], "structure": {"cell": {"a": 3.377, "c": 10.133}, "sites": [["Y", "1a", 0, 0, 0], ["Y", "2g", 0, 0, 0.3343], ["Ni", "2h", 0.5, 0.5, 0.1638], ["Ru", "1d", 0.5, 0.5, 0.5]], "relaxed_in": "r²SCAN", "before_relaxation": {"source": "a calculated one from the Alexandria database", "space_group": "P4/mmm", "cell": {"a": 3.39, "c": 10.274}, "sites": [["Y", "1a", 0, 0, 0], ["Y", "2g", 0, 0, 0.3351], ["Ni", "2h", 0.5, 0.5, 0.164], ["Ru", "1d", 0.5, 0.5, 0.5]]}}, "values": {"formation_energy_eV_per_atom": -0.339, "energy_above_hull_meV_per_atom": 21, "cohesive_energy_eV_per_atom": 5.0, "band_gap_eV": 0.0, "states_at_fermi_level_per_eV_per_atom": 0.51, "unenhanced_sommerfeld_coefficient_mJ_per_K2_per_mol_of_atoms": 1.21, "density_g_per_cm3": 6.97, "volume_Å3_per_atom": 19.26, "magnetic_order": "none", "dimensions_of_bonding": 3, "is_polar": false, "nearest_neighbours_Å": {"Y–Ni": 2.91, "Y–Ru": 2.92}, "neighbours": {"Y1": "8 Ni at 2.91 Å and 6 Y (4 at 3.38 and 2 at 3.39 Å)", "Y2": "4 Ru at 2.92 Å, 4 Ni at 2.95 Å and 6 Y (1 at 3.36, 4 at 3.38 and 1 at 3.39 Å)", "Ni": "8 Y (4 at 2.91 and 4 at 2.95 Å), 5 Ni (1 at 3.32 and 4 at 3.38 Å) and 1 Ru at 3.41 Å", "Ru": "8 Y at 2.92 Å, 4 Ru at 3.38 Å and 2 Ni at 3.41 Å"}, "lowest_mixture_of_other_formulas": [{"formula": "Y2NiRu", "space_group": "P4/mmm", "share_of_atoms": 0.667, "formation_energy_eV_per_atom": -0.353, "structure_is_from": "OQMD"}, {"formula": "YNi", "space_group": "Pnma", "share_of_atoms": 0.333, "formation_energy_eV_per_atom": -0.374, "structure_is_from": "the Materials Project"}], "energy_above_that_mixture_meV_per_atom": 21}, "notes_on_the_results": {"notes": ["No lower state came from starting with parallel or opposed spins."]}, "run_times": {"relaxation_and_ground_state": ["The learned potential PET-OMat, first guess at the structure, which DFT may not use (6 atoms): 9 s on 4 vCPUs (AMD EPYC).", "r²SCAN single point, 11 runs: from 7 s (6 atoms, 288 k-points, light settings) to 22 s (12 atoms, 144 k-points, spin-polarised, light settings) on 4 vCPUs (AMD EPYC), summing to 2.4 min.", "r²SCAN relaxation (6 atoms, 324 k-points, 5 steps): 13 s on 4 vCPUs (AMD EPYC).", "r²SCAN single point with band energies (6 atoms, 384 k-points, bands at 196 k-points): 14 s on 4 vCPUs (AMD EPYC).", "Together these used 12 vCPU-minutes."]}}